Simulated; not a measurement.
{"formula": "Rh3Bi2Se2", "space_group": "C2/m", "property": "vacancy", "of": {"defect": "Rh vacancy", "site": ["Rh", "4g", 0, 0.2376, 0], "charge": 0}, "method": {"name": "r²SCAN supercell, relaxed in a fixed cell", "program": "dft", "known_error": "In 25 pure metals the vacancy's energy was 0.3 eV from the measured one on average and up to 1.1 eV off; no alloy or metallic compound was checked, and of magnetic compounds only two oxides, whose O vacancies were 0.3 and 0.9 eV too high."}, "notes": ["It is in a supercell of 56 atoms that repeats every 11.5 Å.", "An element's sites are numbered in the order in which the structure lists them.", "The values leave out spin–orbit coupling."], "caution": "Some of these results are doubtful; see the notes after them.", "values": {"formation_energy_with_its_atom_put_in_its_element_eV": 0.71, "the_same_with_no_atom_moved_eV": 0.99, "element_as": "fcc Rh (space group Fm-3m)", "change_of_net_moment_muB": 0.0}, "structure": {"cell": {"a": 11.469, "b": 8.406, "c": 8.357, "beta": 132.49}, "sites": [["Rh", "4e", 0.25, 0.25, 0], ["Rh", "4g", 0, 0.2376, 0], ["Rh", "4i", 0.255, 0, 0.7696], ["Bi", "4i", 0.0087, 0, 0.7617], ["Bi", "4i", 0.4848, 0, 0.213], ["Se", "8j", 0.2181, 0.2796, 0.683]], "relaxed_in": "r²SCAN", "starting_structure": "a calculated one from the Materials Cloud three-dimensional crystals database, as copied in the data set Massive Atomic Diversity"}, "ground_state": {"method": "r²SCAN", "program": "dft", "energy_above_hull_meV_per_atom": 41, "magnetic_order": "none"}, "notes_on_the_results": {"notes": ["Of the sites that DFT relaxed, the cheapest is Rh2.", "Relaxing moves the nearest atoms: 2 Se by 0.19 Å inwards; 2 Rh by 0.11 Å inwards; 4 Bi by 0.08 Å inwards on average. The only distance that shortens by 0.4 Å or more, to under 3.6 Å, is Rh–Rh, from 3.99 to 3.58 Å.", "The vacancy is set against the supercell relaxed without it, which lies 0.16 eV under the undistorted crystal. A learned potential (PET-OMat) gave DFT its first guesses, and found no other low minimum by pushing the atoms around this vacancy. Also relaxed: Rh3, 0.04 eV higher (its largest move is Rh's 0.30 Å); Rh1, 0.12 eV higher (its largest move is Se's 0.25 Å).", "The crystal lies above a mixture that has elemental Rh, so Rh's chemical potential in it may be above the element's, which would raise the energy by as much."]}, "run_times": {"this_property": ["The learned potential PET-OMat, relaxations of a supercell with a vacancy (55 atoms, 3 defect positions): 45 s on 16 vCPUs (AMD EPYC).", "r²SCAN relaxation in a fixed cell, 4 runs (16 k-points): from 73 s (55 atoms, 7 steps) to 98 s (56 atoms, 6 steps) on 16 vCPUs (AMD EPYC), summing to 5.5 min.", "r²SCAN single point, 14 runs: from 25 s (14 atoms, 500 k-points) to 3.5 min (55 atoms, 5×5×5 k-mesh) on 16 vCPUs, summing to 21 min.", "r²SCAN single point (14 atoms, 4×4×4 k-mesh): 20 s on 4 vCPUs (AMD EPYC).", "Together these used 7.4 vCPU-hours.", "Its runs, timed or not, include those on the perfect crystal, but not any shared ones behind its element's energy."]}}